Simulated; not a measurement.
{"formula": "Ca2Au3In4Ge2", "space_group": "Cmmm", "property": "optical response and colour of a metal", "method": {"name": "r²SCAN", "program": "dft", "known_error": "In our tests on 21 metals, its reflectance near 633 nm missed the measured one by 4 percentage points in the median, but by 19 to 28 in copper, TiN and AuAl₂, and in an earlier test by 38 in VN."}, "notes": ["The spectrum is that of independent particles, without local fields or spin–orbit coupling. The free electrons' damping isn't calculated, but taken as 0.1 eV. The transitions between bands are smeared by 0.1 eV, and their lifetimes, which would smooth peaks and dips, are left out.", "A reflectance is a flat surface's at normal incidence, and the colour is that of its mirror reflection in daylight. They and ε are means over polarisations. The film is free-standing and has that mean ε, and the sunlight is AM1.5G. The sphere is far smaller than the wavelength, and a value for a range is a mean over photon energy. The dip is the lowest clear local minimum from 390 to 750 nm, and its place is only rough.", "r²SCAN puts the filled d bands of Au too high, so any transitions from them begin too low, in a true metal by some tenths of an eV.", "The lowest plasmon is taken as the first energy at which ε₁ rises through zero with an ε₂ under 2, or under 5 if that zero is sharp. The strongest peak of energy loss can lie far higher. Over 8 eV ε₁ often grazes zero, so the plasmon can be many eV wide, and another zero could have counted. Its energy hasn't been tested against measurement."], "structure": {"cell": {"a": 4.469, "b": 25.836, "c": 4.466}, "sites": [["Ca", "4i", 0, 0.1805, 0], ["Au", "2a", 0, 0, 0], ["Au", "4j", 0, 0.368, 0.5], ["In", "4i", 0, 0.434, 0], ["In", "4j", 0, 0.0668, 0.5], ["Ge", "4j", 0, 0.2724, 0.5]], "relaxed_in": "r²SCAN", "starting_structure": "a calculated one, made by putting other elements into a structure from the Materials Project or the Crystallography Open Database and relaxing it with the learned potential PET-OMat"}, "values": {"unscreened_plasma_energy_of_free_electrons_eV": 5.19, "least_unscreened_plasma_energy_over_polarisations_eV": 3.85, "polarisation_of_plasmon_and_onset": "along a", "lowest_plasmon_eV": 11.11, "interband_onset_eV": null, "reflectance_percent": {"450 nm": 58, "550 nm": 56, "633 nm": 55, "650 nm": 56}, "permittivity_at_633_nm": {"ε1": -3.4, "ε2": 18}, "dip_in_reflectance": {"wavelength_nm": 600, "reflectance_percent": 54}, "interband_ε2": {"0.5 eV": 58, "0.75 eV": 39, "1 eV": 29, "1.25 eV": 25, "1.5 eV": 19, "2 eV": 17, "3 eV": 13, "5 eV": 4.5}, "plasmonic_quality_−ε1/ε2_at_633_nm": 0.19, "colour_CIELAB": {"L*": 80, "a*": -2, "b*": -2, "C*": 3}, "sunlight_absorbed_by_an_opaque_piece_percent": 36, "daylight_through_a_10_nm_film_percent": 23, "width_of_hyperbolic_range_eV": 0.0, "absorption_of_a_small_sphere_in_water_um2_per_um3": {"400 to 700 nm": 16, "700 to 1350 nm": 5.9}, "mean_interband_ε2_from_800_to_2500_nm": 32}, "ground_state": {"method": "r²SCAN", "program": "dft", "energy_above_hull_meV_per_atom": 28, "magnetic_order": "none"}, "notes_on_the_results": {"notes": ["The free electrons' plasma energy is 5.19 eV (6.0 along a, 3.8 along b and 5.4 along c). The plasmon is given for light polarised along a, where the crystal conducts best. With the transitions between bands, the lowest plasmon lies at 11.11 eV, where that polarisation's ε₁ rises through zero and ε₂, with the free electrons' part, is 0.86.", "For light polarised along a, the ε₂ of the transitions between bands is already over 1 at 0.3 eV, the lowest energy that is looked at, so no onset is given. A clear window, in which it stays under 1 just above the plasmon, is looked for only where the plasmon lies under 5 eV.", "At 633 nm, by axis, ε is −6.1 + 17i along a, −3.7 + 22i along b and −0.24 + 14i along c. Depending on the polarisation, it reflects 59% along a, 58% along b and 48% along c, a contrast of 12 points by the unrounded values.", "The absorption of a small sphere of it in water has no strong, clear peak between 0.5 and 5 eV, but rises to 118 μm² per μm³ by 5 eV. The sphere's plasmon needs ε₁ near −3.5 and a small ε₂.", "From 0.94 eV to 1.23 eV, ε₁ is negative for one polarisation and positive for another, and that is the widest of several such stretches. But to count as hyperbolic it has to be larger in size than ε₂ in both, and no such range is 0.05 eV wide. Within that stretch it comes nearest at 1.08 eV, where ε is −37 + 35i along a, 5.0 + 41i along b and −21 + 16i along c."]}, "run_times": {"this_property": ["r²SCAN single point with independent-particle optics (11 atoms, 240 k-points, 164 bands, k·p interpolation between the k-points): 2.8 min on 4 vCPUs (AMD EPYC)."]}}